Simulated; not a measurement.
{"formula": "Co2PtSn4", "space_group": "R-3m", "property": "Mössbauer parameters", "of": {"nucleus": "119Sn"}, "method": {"name": "r²SCAN", "program": "dft", "known_error": "In our tests its isomer shifts missed 27 measured ones by 0.12 mm/s on average, and its splittings were typically a quarter off, and too large for tin(II)."}, "notes": ["The parameters are for atoms at rest. Velocities are for the γ ray of 23.87 keV. The splitting has the sign of eQVzz, for the excited level's tabulated quadrupole moment Q of −132 mb (Stone, IAEA, INDC(NDS)-0833, 2021). A site's number counts its element's sites in the structure's order.", "The hyperfine field rests on the calculated magnetic order, leaves out its orbital and dipolar parts, and isn't given as a value. At Sb in Pd₂MnSb it was 15% too large (Phys. Rev. C 13, OSTI 7362589).", "The isomer shift is against CaSnO₃ or SnO₂, from the density at the nucleus by a straight line that is fitted to the measured shifts of 27 sites. How well it ranks similar crystals hasn't been tested.", "Spin–orbit coupling is left out, which can move the gradients at and beside Pt and Sn. In our tests it moved some heavy elements' by next to nothing, and Bi's in Bi₂Se₃ by over half.", "The gradients are those of the magnetic state, whose order, uneven filling of the orbitals or slight distortion can give a site a gradient or an asymmetry that the structure's symmetry forbids.", "Where the asymmetry is near 1, the signs and Vzz's axis say little.", "The remaining notes are on the crystal's structure and ground state.", "r²SCAN puts the magnetic metals Cr, Fe and Co too low in energy beside many of their compounds, so one that has been made can seem unstable, most of all where that element is among its competing phases. r²SCAN puts grey tin, the reference for Sn, about 0.1 eV per atom too far below white tin, the metal (against the real difference in Mehl et al., arXiv:2010.07168). So a metal's formation energy can be about 0.1 eV too high for each Sn atom, as our fit to measured intermetallics also finds, with a wide scatter. That changes its energy above the hull only where elemental Sn is a competing phase."], "caution": "The crystal's structure or ground state is in some doubt; see the notes after the results.", "values": {"sites": {"Sn1": {"isomer_shift_mm_per_s": 1.79, "quadrupole_splitting_mm_per_s": -0.1, "Vzz_1e21_V_per_m2": 1.06, "asymmetry": 0.92, "Vzz_axis": "towards a neighbouring Co", "contact_hyperfine_field_T": null}, "Sn2": {"isomer_shift_mm_per_s": 1.8, "quadrupole_splitting_mm_per_s": -0.77, "Vzz_1e21_V_per_m2": 9.26, "asymmetry": 0.11, "Vzz_axis": "along c", "contact_hyperfine_field_T": null}}, "mean_isomer_shift_mm_per_s": 1.79}, "structure": {"cell": {"a": 4.098, "c": 27.235}, "sites": [["Co", "6c", 0, 0, 0.0975], ["Pt", "3a", 0, 0, 0], ["Sn", "6c", 0, 0, 0.199], ["Sn", "6c", 0, 0, 0.3845]], "relaxed_in": "r²SCAN", "starting_structure": "a calculated one from the Alexandria database"}, "ground_state": {"method": "r²SCAN", "program": "dft", "energy_above_hull_meV_per_atom": 88, "magnetic_order": "antiferromagnetic", "kind_of_order_is_decided_in_this_method": false}, "notes_on_the_results": {"notes": ["At Sn1 the calculation gives a contact hyperfine field of size 0.9 T.", "At Sn2 the calculation gives a contact hyperfine field of size 4.7 T.", "By Löwdin's projections, Sn1's valence shell holds 1.40 s and 2.67 p electrons, of which the p orbital along the axis of Vzz holds 0.90 electrons, and the two across it 0.88 each on average; Sn2's valence shell holds 1.49 s and 2.65 p electrons, of which the p orbital along the axis of Vzz holds 0.82 electrons, and the two across it 0.91 each on average. These counts move charge from anions to cations, so they compare only between sites with like neighbours, and to about 0.03 electron. In our tests an imbalance of under 0.2 electron followed the gradient poorly. In a few test crystals an s electron was worth about +3.6 mm/s of shift, and a p electron −0.4.", "The remaining notes are on the crystal's structure and ground state.", "The magnetic order is undecided, since the lowest states are too close to rank with confidence. Only some starts reach its moments, and DFT often gives such a metal moments that the real one lacks, so this one's may not be real.", "In its magnetic order, a distortion strains the crystal by up to 0.2%, which is averaged out in the structure that is given."]}, "run_times": {"this_property": ["r²SCAN single point with electric field gradients, 2 runs (14 atoms, spin-polarised): 47 s (320 k-points) and 99 s (700 k-points) on 16 vCPUs (AMD EPYC).", "r²SCAN single point (14 atoms, 392 k-points, spin-polarised): 62 s on 16 vCPUs (AMD EPYC).", "Together these used 55 vCPU-minutes."]}}